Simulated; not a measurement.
{"formula": "Ag2MgCrF7", "space_group": "Imma", "property": "phonon spectrum", "method": {"name": "harmonic phonons by finite displacements in r²SCAN+U", "program": "Our DFT code for the forces and phonopy 4.13 for the interpolation, with our own scripts for the force constants and sums", "known_error": "In our tests of r²SCAN, 11 of 136 crystals with a measured structure had an imaginary mode, and in 7 crystals whose lowest mode was at 20i to 73i cm⁻¹, VASP's lay within 9 cm⁻¹ of it."}, "notes": ["The force constants are from frozen waves at 5 distinct wavevectors, on a superlattice that is at least 14 Å across.", "The LO–TO splitting is from Born charges and ε∞ found by perturbation theory in our DFT code with PBEsol+U, on the crystal as relaxed in PBEsol+U, with a U of 2.8 eV on Cr, so the longitudinal modes and the highest frequency are less sure than the rest.", "The optical frequencies at Γ are without the shift of the longitudinal modes.", "The zone's boundary is listed only where a wave doubles the cell.", "The dispersion's lines are in the reciprocal axes of the conventional cell, and run from Γ up to the wave that doubles the primitive cell. A point with * is interpolated, which is least sure for the lowest branches, and can make a real mode imaginary. At ζ = 0 the longitudinal modes have their shift for that direction. A mode with * that lies below the lowest calculated one may be the interpolation's own error.", "A negative frequency is an imaginary one.", "Wavevectors q are in the reciprocal axes of the conventional cell. After ≡ comes the shortest equivalent one.", "The remaining notes are on the crystal's structure and ground state.", "In our tests on five chlorides and bromides, the gap in r²SCAN with a U was up to 1.5 eV too narrow. We have tested no fluoride, whose gap may be several eV too narrow.", "r²SCAN+U can choose the wrong magnetic order, or give one to a crystal that really has none."], "caution": "Some of these results are doubtful; see the notes after them.", "structure": {"cell": {"a": 7.281, "b": 10.237, "c": 7.663}, "sites": [["Ag", "4a", 0, 0, 0], ["Ag", "4c", 0.25, 0.25, 0.25], ["Mg", "4d", 0.25, 0.25, 0.75], ["Cr", "4b", 0, 0, 0.5], ["F", "4e", 0, 0.25, 0.8421], ["F", "8h", 0, 0.0929, 0.2818], ["F", "16j", 0.1912, 0.1148, 0.573]], "relaxed_in": "r²SCAN+U (U = 1 eV on Cr)", "starting_structure": "a guess, made by putting other elements into another crystal's structure, and relaxing or resizing it with learned potentials"}, "values": {"has_imaginary_modes": true, "most_imaginary_frequency_cm-1": -16, "most_imaginary_at": "q = (1/2, 0, 1/2)", "highest_frequency_cm-1": 626, "optical_frequencies_at_gamma_cm-1": [-12, -8, 32, 32, 44, 52, 67, 67, 70, 71, 87, 93, 116, 117, 136, 145, 148, 149, 152, 152, 161, 161, 189, 193, 196, 198, 198, 210, 220, 223, 223, 227, 252, 252, 262, 265, 270, 284, 291, 292, 299, 301, 309, 316, 401, 412, 414, 429, 429, 434, 445, 446, 477, 486, 488, 513, 543, 548, 555, 556, 560, 567, 578], "highest_longitudinal_frequency_at_gamma_cm-1": 621, "frequencies_at_zone_boundary_cm-1": {"q = (1/2, 0, 1/2)": [-16, 7, 18, 26, 41, 47, 56, 57, 62, 77, 82, 83, 86, 100, 104, 107, 123, 128, 145, 148, 152, 154, 157, 163, 174, 176, 185, 188, 193, 204, 210, 232, 245, 248, 252, 258, 270, 276, 281, 281, 282, 284, 291, 298, 313, 315, 316, 349, 350, 381, 421, 426, 434, 444, 486, 487, 493, 493, 513, 532, 544, 558, 570, 575, 588, 626], "q = (0, 0, 1) ≡ (0, 1, 0)": [-13, 15, 22, 34, 36, 44, 50, 65, 66, 77, 85, 85, 90, 108, 117, 117, 122, 132, 134, 146, 146, 157, 157, 158, 159, 180, 188, 196, 206, 216, 217, 218, 222, 245, 253, 259, 262, 262, 264, 273, 282, 301, 306, 312, 335, 337, 340, 349, 360, 366, 387, 426, 435, 436, 470, 475, 498, 507, 515, 528, 535, 537, 591, 592, 603, 613], "q = (1/2, 1/2, 0)": [6, 6, 35, 35, 50, 50, 54, 54, 70, 70, 83, 83, 97, 97, 104, 104, 119, 119, 128, 128, 162, 162, 166, 166, 174, 174, 182, 182, 202, 202, 225, 225, 235, 235, 259, 259, 267, 267, 282, 282, 291, 291, 301, 301, 308, 308, 339, 339, 362, 362, 421, 421, 444, 444, 490, 490, 491, 491, 504, 504, 557, 557, 582, 582, 605, 605], "q = (0, 1/2, 1/2)": [7, 17, 30, 31, 39, 47, 53, 53, 58, 60, 71, 87, 93, 113, 113, 116, 117, 122, 130, 133, 140, 155, 156, 169, 182, 182, 194, 195, 201, 202, 202, 220, 233, 242, 243, 256, 258, 263, 270, 271, 278, 282, 295, 306, 307, 323, 345, 349, 371, 411, 418, 432, 440, 441, 447, 497, 498, 501, 525, 525, 558, 560, 563, 582, 590, 599]}, "dispersion_cm-1": {"(ζ, 0, 0)": {"ζ = 0": [-11, -8, 0, 0, 0, 32, 32, 44, 52, 67, 67, 71, 71, 87, 93, 117, 130, 136, 145, 148, 149, 152, 152, 161, 162, 189, 193, 196, 198, 198, 219, 220, 223, 223, 227, 252, 253, 262, 270, 284, 291, 291, 292, 299, 301, 309, 316, 401, 412, 414, 429, 430, 434, 445, 446, 477, 486, 488, 539, 543, 548, 555, 556, 560, 578, 621], "ζ = 1/2*": [-21, -6, 12, 23, 44, 56, 56, 63, 70, 72, 81, 83, 88, 99, 109, 110, 113, 118, 130, 148, 148, 150, 161, 177, 178, 181, 181, 192, 196, 202, 219, 220, 244, 245, 246, 253, 264, 271, 282, 284, 290, 298, 300, 300, 304, 314, 324, 335, 376, 388, 404, 416, 438, 449, 479, 487, 492, 501, 504, 520, 537, 555, 576, 586, 598, 621], "ζ = 7/12*": [-21, -7, 15, 24, 45, 55, 57, 61, 71, 72, 83, 87, 91, 101, 110, 111, 114, 116, 134, 147, 148, 150, 162, 173, 179, 179, 184, 192, 194, 207, 219, 219, 247, 248, 250, 252, 260, 273, 281, 284, 286, 298, 300, 302, 310, 316, 328, 338, 368, 381, 400, 413, 438, 451, 478, 493, 495, 496, 505, 517, 535, 553, 580, 587, 604, 618], "ζ = 1": [-13, 15, 22, 34, 36, 44, 50, 65, 66, 77, 85, 85, 90, 108, 117, 117, 122, 132, 134, 146, 146, 157, 157, 158, 159, 180, 188, 196, 206, 216, 217, 218, 222, 245, 253, 259, 262, 262, 264, 273, 282, 301, 306, 312, 335, 337, 340, 349, 360, 366, 387, 426, 435, 436, 470, 475, 498, 507, 515, 528, 535, 537, 591, 592, 603, 613]}, "(0, ζ, 0)": {"ζ = 0": [-12, -8, 0, 0, 0, 32, 44, 44, 52, 67, 67, 70, 71, 93, 102, 116, 117, 138, 145, 148, 149, 152, 152, 161, 161, 189, 193, 196, 198, 210, 212, 221, 223, 223, 227, 252, 253, 262, 265, 274, 284, 291, 292, 299, 309, 316, 325, 412, 414, 418, 429, 429, 434, 445, 446, 477, 488, 496, 513, 543, 555, 556, 560, 567, 578, 606], "ζ = 1/2*": [-12, 11, 31, 33, 39, 46, 52, 52, 63, 66, 67, 74, 92, 96, 121, 123, 130, 130, 132, 138, 140, 150, 153, 154, 166, 183, 191, 191, 193, 208, 214, 228, 234, 235, 245, 245, 248, 273, 277, 285, 287, 290, 294, 295, 307, 313, 330, 391, 398, 399, 402, 426, 432, 439, 459, 482, 491, 507, 517, 519, 542, 557, 578, 587, 587, 609], "ζ = 1": [-13, 15, 22, 34, 36, 44, 50, 65, 66, 77, 85, 85, 90, 108, 117, 117, 122, 132, 134, 146, 146, 157, 157, 158, 159, 180, 188, 196, 206, 216, 217, 218, 222, 245, 253, 259, 262, 262, 264, 273, 282, 301, 306, 312, 335, 337, 340, 349, 360, 366, 387, 426, 435, 436, 470, 475, 498, 507, 515, 528, 535, 537, 591, 592, 603, 613]}, "(0, 0, ζ)": {"ζ = 0": [-12, 0, 0, 0, 21, 32, 32, 52, 56, 67, 67, 70, 72, 87, 93, 116, 124, 136, 145, 148, 152, 152, 157, 161, 161, 193, 193, 196, 198, 198, 210, 220, 223, 223, 227, 252, 258, 262, 265, 270, 284, 291, 292, 301, 303, 309, 316, 401, 412, 424, 429, 429, 434, 446, 452, 477, 486, 513, 542, 543, 548, 555, 560, 567, 578, 584], "ζ = 1/2*": [8, 22, 27, 30, 45, 45, 48, 50, 57, 64, 66, 88, 105, 109, 112, 113, 121, 126, 129, 137, 143, 148, 158, 166, 167, 181, 193, 199, 203, 206, 211, 214, 222, 249, 252, 252, 259, 272, 273, 281, 284, 290, 291, 293, 297, 300, 323, 387, 398, 400, 401, 427, 433, 445, 450, 491, 493, 505, 536, 539, 543, 546, 576, 584, 588, 593], "ζ = 1": [-13, 15, 22, 34, 36, 44, 50, 65, 66, 77, 85, 85, 90, 108, 117, 117, 122, 132, 134, 146, 146, 157, 157, 158, 159, 180, 188, 196, 206, 216, 217, 218, 222, 245, 253, 259, 262, 262, 264, 273, 282, 301, 306, 312, 335, 337, 340, 349, 360, 366, 387, 426, 435, 436, 470, 475, 498, 507, 515, 528, 535, 537, 591, 592, 603, 613]}}, "density_of_states": {"bin_width_cm-1": 40, "percent_of_modes": [6, 10, 8, 10, 9, 7, 10, 9, 3, 3, 5, 3, 6, 4, 5, 2], "percent_imaginary": 0.9}, "mean_frequency_cm-1": null, "zero_point_energy_meV_per_atom": null, "vibrational_entropy_J_per_K_mol_atoms": null, "isochoric_heat_capacity_J_per_K_mol_atoms": null}, "ground_state": {"method": "r²SCAN+U", "program": "our DFT code", "energy_above_hull_meV_per_atom": 0, "magnetic_order": "antiferromagnetic", "kind_of_order_is_decided_in_this_method": false}, "notes_on_the_results": {"notes": ["There are imaginary modes at 3 of the 5 wavevectors that were calculated. The lowest calculated mode is 16i cm⁻¹ at q = (1/2, 0, 1/2). It has 54% of its kinetic energy on Ag and 45% on F. F moves furthest. So the crystal would probably distort at 0 K, unless zero-point motion prevents it. Heat can make such a structure stable, which harmonic phonons can't show.", "The sums over the modes don't count as values, since they need every mode to be real. With every imaginary mode, which is 0.9% of all, taken as a real one of the same size, the sums over the zone give a mean frequency of 260 cm⁻¹, a zero-point energy of 48.4 meV per atom, and at 298 K an entropy of 29.5 and a heat capacity of 21.2 J/(K·mol of atoms).", "The forces are those of its calculated antiferromagnetic order at 0 K.", "The remaining notes are on the crystal's structure and ground state.", "The magnetic order is undecided, since the lowest states are too close to rank with confidence.", "The gap depends on the order: in r²SCAN+U and on the same k-points, another state, with a net moment of 3.0 μB per formula unit, has a gap that is 0.17 eV narrower."]}, "run_times": {"this_property": ["Our DFT code, r²SCAN+U single point, 93 runs (spin-polarised): from 18 s (22 atoms, 128 k-points) to 4.0 min (44 atoms, 64 k-points) on 16 vCPUs, summing to 2.1 h.", "Our DFT code, PBEsol+U single point (22 atoms, 45 k-points, spin-polarised): 28 s on 4 vCPUs (Intel Xeon).", "Our DFT code, PBEsol+U single point (22 atoms, 5×5×5 k-mesh, spin-polarised): 10 s on 16 vCPUs (AMD EPYC).", "Our DFT code, PBEsol+U relaxation (22 atoms, 45 k-points, spin-polarised, 5 steps): 15 s on 16 vCPUs (Intel Xeon).", "Our DFT code, PBEsol+U single point with band energies, 2 runs (22 atoms, 5×5×5 k-mesh, spin-polarised): 11 s (bands at 34 k-points) and 16 s (bands at 78 k-points) on 16 vCPUs (AMD EPYC).", "Our DFT code, PBEsol+U DFPT permittivity and Born charges with their ground state (22 atoms, 72 k-points, further k-points of its own for the field's response, spin-polarised): 2.1 min on 16 vCPUs (Intel Xeon).", "phonopy, phonon spectrum and thermal properties from given force constants (22 atoms): 18 s on 4 vCPUs (Intel Xeon).", "phonopy, phonon density of states from given force constants (22 atoms): 7 s on 4 vCPUs (Intel Xeon).", "phonopy, phonon dispersion from given force constants (22 atoms): 2 s on 4 vCPUs (Intel Xeon).", "Together these used 34 vCPU-hours."]}}